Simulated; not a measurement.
{"formula": "NaMgAs", "space_group": "P4/nmm", "property": "orbital make-up of the electronic states", "method": {"name": "r²SCAN, with Löwdin's projections of the states", "program": "our DFT code", "known_error": "In our tests on 61 crystals, our DFT code and VASP agreed within 0.05 eV on a centre and 1 point on a share nine times in ten, but another choice of orbitals often changes a share by 10 to 60% of itself, and typically moves a centre by 0.1 eV, or by 0.3 for an early metal's d and 0.7 for a metal's p."}, "notes": ["Our DFT code projects the states on free atoms' orbitals, made orthogonal by Löwdin's method, and our own script averages over energy, so counts and shares are approximate.", "A shell's centre is the mean energy of the middle 80% of its filled states, over all its element's atoms, and its marks are the means around their 10% and 90% points. Its count includes its share of the bonds, so a formally empty shell has one too.", "Energies are from the valence-band top, and states are counted down to −17 eV. A shell may have gaps between its marks, so its centre is a mean and needn't be a level. Weight in a distant band can pull a mark far out, and the centre too.", "The shares of the highest filled and the lowest empty state are means over any states that are degenerate with them. Those within 0.3 eV can differ, since a flatter band nearby can outweigh that state.", "The remaining notes are on the crystal's structure and ground state.", "The gap in r²SCAN is typically 20 to 30% too narrow, by our tests."], "caution": "Some of these results are doubtful; see the notes after them.", "values": {"filled_shells": {"As 4s": {"electrons_per_atom": 1.8, "centre_eV": -9.74, "lower_mark_eV": -10.2, "upper_mark_eV": -7.5}, "As 4p": {"electrons_per_atom": 4.9, "centre_eV": -1.56, "lower_mark_eV": -3.3, "upper_mark_eV": -0.4}}, "shares_within_0.3_eV_of_the_valence_band_top_percent": {"As 4p": 96, "the rest": 4}, "shares_within_0.3_eV_of_the_conduction_band_bottom_percent": {"As 4s": 31, "As 4p": 7, "the rest": 62}, "shares_of_the_highest_filled_state_percent": {"As 4p": 98, "the rest": 2}, "shares_of_the_lowest_empty_state_percent": {"As 4s": 39, "As 4p": 1, "the rest": 60}}, "structure": {"origin_choice": 2, "cell": {"a": 4.393, "c": 7.111}, "sites": [["Na", "2c", 0.25, 0.25, 0.3674], ["Mg", "2a", 0.75, 0.25, 0], ["As", "2c", 0.25, 0.25, 0.7843]], "relaxed_in": "r²SCAN", "starting_structure": "a measured one from the Crystallography Open Database"}, "ground_state": {"method": "r²SCAN", "program": "our DFT code", "energy_above_hull_meV_per_atom": 0, "magnetic_order": "none"}, "notes_on_the_results": {"notes": ["The rest of the states lies in shells that aren't named, such as most elements' outer s, or in no orbital, as between the atoms. At the conduction-band bottom it is so large that the named shells are a poor description. Most metals' empty p shells aren't projected on, so their neighbours' counts and shares take in part of that weight."]}, "run_times": {"this_property": ["Our DFT code, r²SCAN single point with density of states (6 atoms, 144 k-points, 1,352-point k-mesh for the density of states): 17 s on 4 vCPUs (AMD EPYC)."]}}